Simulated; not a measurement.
{"material": "amorphous SiO₂/largely crystalline HfO₂ with an oxide layer of 50% Ca and 50% Na", "family": "dipole layers between amorphous silica and largely crystalline hafnia", "design": {"dopant": "Na", "codopant": "Ca", "share": 50}, "added_cations_1e14_per_cm2": {"Ca": 3.63, "Na": 3.63}, "method": "Learned potentials made this structure. NEP89 quenched the two films, and PET-MAD relaxed them, and then, with every mass set to 25 u, melted the middle of the stack at 5000 K, held it at 3200 K for 4.5 ps, cooled it to 1400 K in 9 ps and then to 100 K, and relaxed it. r²SCAN at 500 eV (PAW, Γ point, dipole correction) then relaxed it for up to 12 steps, towards 0.12 eV/Å. Atoms tagged 0 stayed where the potentials put them, and those tagged 2 moved as one body. The undoped stacks' and crystalline oxides' values were calculated beforehand in the DFT code, with the same PAW files. A threshold shift is the vacuum step of a blank, which is the same stack with a layer of HfO₂, less this stack's.", "check_against_measurements": "This method missed its check: for six elements, differences between mean shifts were 0.32 V off, where 0.25 was allowed and predicting no change gives 0.44. That supports a large change's direction, and not its size. The other quantities are unchecked. No measured shift was compared for Ca. No measured shift was compared for Na.", "limits": "There is no silicon channel, gate metal or fixed charge, and the layer was put at the interface by hand. The potentials have no explicit long-range electrostatics. PET-MAD's energies favour large dipoles more than r²SCAN's do, so it probably exaggerates differences between layers. The slab's free faces can set its gap. The melt's height is fixed by an assumed volume for each oxide, which the added thickness mostly repeats.", "note": "This is one small glass. Its step scatters from glass to glass by 0.6 to 1.2 V, depending on the layer, so only the mean of many is a prediction. A state's shares are as the DFT code divides it among the atoms, and another division would give other shares.", "zero_of_the_shifts": "The blank only adds HfO₂ to HfO₂, which should shift nothing, yet its vacuum step lies 0.26 ± 0.05 V from that of the stack with no layer, for an unknown cause. So the zero of these shifts is unsure by about that much, and those from the blank were mostly more negative than the measured ones.", "threshold_shift_of_all_cells_V": {"mean": -1.185, "standard_error": 0.087, "cells": 128, "mean_from_the_stack_with_no_layer": -0.92}, "r2SCAN": {"vacuum_step_hafnia_less_silica_eV": -2.288, "slab_gap_eV": 3.308, "highest_filled_state_shares": {"O": 0.95, "Si": 0.04, "Hf": 0.0, "Na": 0.0, "Ca": 0.01}, "lowest_empty_state_shares": {"O": 0.39, "Si": 0.0, "Hf": 0.61, "Na": 0.0, "Ca": 0.0}, "threshold_shift_V": 1.186, "largest_force_left_eV_per_angstrom": 0.12, "dopants": {"Ca": {"effective_coordination_number": 4.24, "oxygen_bond_angstrom": 2.312, "share_of_its_oxygens_on_Si": 0.93, "share_of_its_oxygens_on_Hf": 0.2}, "Na": {"effective_coordination_number": 4.56, "oxygen_bond_angstrom": 2.45, "share_of_its_oxygens_on_Si": 0.95, "share_of_its_oxygens_on_Hf": 0.3}}, "Si_O_Si_bridges": 38, "oxygens_on_one_Si": 20, "O_O_bonds": 0}, "structure_from_the_learned_potentials": {"cell_angstrom": [10.5, 10.5, 28.0], "elements": "O Si O Si O O Si Si O Si O Si O O O O Si O O O O Si Si O O O Si O O O O O Si O O O O Si O O O O Si O O Si Si Si O O O Si O O Si O O O O O O Si Si O O O O O Si Si Si Si O O O O O Hf O Hf O Hf O O O O Hf O O O Hf O O O Hf Hf O O O O O Hf O O O Hf O O O O O Hf Hf Hf Hf Hf Hf O O Hf O O O O Hf Hf O Hf O O Hf O Hf O O O O Hf Hf Hf O O O O Na O Ca Na Ca O O Ca O O Na Na Ca O", "tags": "11000111100000111010100001100110101010001001010000001100100111111111110012121112111122121221121111122122122212211212212221221212222211112212121111111111111111", "positions_angstrom": [[5.312, 7.02, 10.778], [7.07, 0.932, 10.362], [5.775, 4.204, 5.378], [0.482, 7.724, 6.021], [7.397, 4.171, 7.387], [2.066, 3.274, 9.677], [5.257, 5.802, 9.636], [1.45, 5.484, 13.919], [0.308, 6.64, 14.241], [7.151, 4.893, 5.941], [1.87, 5.605, 8.256], [2.647, 4.184, 8.266], [4.549, 8.046, 6.279], [10.038, 4.964, 7.252], [7.093, 2.354, 9.497], [7.77, 6.943, 12.147], [6.674, 7.727, 11.312], [0.224, 9.252, 5.476], [7.667, 8.015, 9.939], [6.677, 8.81, 7.392], [6.638, 4.623, 13.814], [1.114, 0.074, 5.929], [10.056, 5.0, 5.621], [2.691, 8.866, 8.182], [0.391, 0.531, 7.297], [0.083, 5.664, 17.117], [0.713, 1.865, 15.426], [0.072, 7.45, 7.596], [1.223, 1.496, 5.148], [10.302, 5.953, 9.806], [2.112, 0.617, 9.676], [8.544, 4.627, 5.117], [2.524, 9.534, 9.699], [0.797, 4.043, 5.141], [4.112, 0.103, 13.095], [3.434, 2.932, 5.432], [6.65, 10.314, 9.259], [5.918, 7.465, 6.91], [4.088, 4.281, 7.531], [10.306, 6.548, 5.139], [0.684, 4.211, 13.236], [8.363, 1.619, 7.482], [0.286, 5.98, 8.277], [9.029, 3.205, 12.176], [2.669, 10.062, 5.982], [0.225, 8.29, 14.47], [9.507, 0.617, 8.105], [7.537, 9.067, 8.737], [5.611, 6.534, 8.202], [2.092, 7.518, 5.969], [8.942, 9.605, 8.209], [4.738, 3.371, 6.335], [0.909, 2.013, 11.629], [10.179, 1.494, 9.374], [7.131, 2.637, 7.872], [1.788, 3.089, 7.394], [10.497, 9.055, 13.094], [5.706, 2.26, 7.105], [6.842, 6.506, 5.973], [8.127, 3.381, 15.657], [5.678, 1.056, 11.257], [1.166, 1.909, 9.992], [6.759, 3.338, 14.756], [6.356, 4.767, 10.093], [10.375, 1.751, 14.015], [1.45, 8.622, 10.464], [0.382, 3.292, 16.108], [3.913, 9.585, 10.588], [4.904, 10.18, 11.736], [10.458, 2.845, 12.716], [1.808, 2.898, 5.757], [3.081, 8.616, 6.616], [6.381, 1.836, 14.223], [2.013, 9.005, 22.879], [8.765, 2.489, 18.37], [5.513, 9.003, 22.875], [5.73, 7.751, 18.465], [0.1, 6.841, 18.721], [9.075, 5.407, 19.219], [3.764, 2.605, 22.442], [3.862, 5.625, 17.199], [3.966, 1.314, 18.607], [0.736, 3.367, 18.517], [0.485, 8.719, 17.965], [3.766, 4.075, 21.051], [7.266, 4.074, 21.06], [5.26, 4.162, 17.547], [2.022, 6.562, 22.824], [9.412, 8.525, 15.437], [0.263, 4.078, 21.063], [7.263, 2.601, 22.446], [3.951, 3.052, 13.161], [5.507, 0.104, 19.272], [9.013, 6.561, 22.831], [3.96, 6.918, 18.74], [0.169, 1.558, 18.775], [2.247, 1.548, 15.059], [6.097, 9.087, 12.019], [1.989, 0.513, 18.978], [2.017, 3.754, 22.871], [7.268, 1.349, 20.86], [4.284, 1.695, 14.369], [3.772, 6.603, 20.865], [0.256, 1.352, 20.865], [0.276, 0.725, 16.684], [5.516, 5.192, 21.348], [0.261, 9.323, 21.066], [7.266, 6.601, 20.869], [5.281, 3.475, 15.652], [3.762, 9.323, 21.059], [9.012, 3.752, 22.879], [9.138, 4.092, 17.262], [1.926, 4.537, 17.235], [3.765, 7.854, 22.452], [2.092, 9.735, 16.977], [0.263, 7.857, 22.459], [9.014, 5.193, 21.355], [3.388, 3.166, 17.86], [5.515, 1.309, 22.811], [7.264, 7.853, 22.456], [3.762, 1.348, 20.86], [9.118, 0.083, 19.183], [7.266, 9.321, 21.061], [5.515, 6.559, 22.825], [9.17, 9.4, 17.183], [0.262, 2.605, 22.449], [5.802, 2.438, 18.381], [5.514, 10.437, 21.342], [0.266, 6.604, 20.874], [9.012, 9.004, 22.883], [2.012, 10.44, 21.348], [5.511, 3.751, 22.872], [7.199, 6.526, 18.776], [3.03, 8.387, 17.962], [3.759, 0.402, 16.899], [8.669, 7.783, 18.232], [2.012, 1.313, 22.816], [9.012, 10.441, 21.349], [7.248, 1.039, 18.664], [2.017, 5.194, 21.349], [1.545, 8.896, 15.249], [9.01, 1.31, 22.822], [7.562, 0.027, 17.028], [5.471, 5.298, 19.29], [8.238, 0.811, 13.358], [1.947, 5.82, 19.026], [8.361, 4.909, 10.902], [1.728, 0.029, 12.986], [4.382, 5.068, 13.93], [3.76, 5.172, 9.77], [7.21, 5.09, 17.342], [2.057, 6.35, 10.723], [2.258, 5.017, 15.254], [2.548, 6.04, 12.884], [4.701, 3.19, 10.932], [8.375, 6.057, 14.09], [9.72, 8.88, 11.083], [8.33, 0.351, 11.141]]}, "structure_after_r2SCAN": {"cell_angstrom": [10.5, 10.5, 28.0], "elements": "O Si O Si O O Si Si O Si O Si O O O O Si O O O O Si Si O O O Si O O O O O Si O O O O Si O O O O Si O O Si Si Si O O O Si O O Si O O O O O O Si Si O O O O O Si Si Si Si O O O O O Hf O Hf O Hf O O O O Hf O O O Hf O O O Hf Hf O O O O O Hf O O O Hf O O O O O Hf Hf Hf Hf Hf Hf O O Hf O O O O Hf Hf O Hf O O Hf O Hf O O O O Hf Hf Hf O O O O Na O Ca Na Ca O O Ca O O Na Na Ca O", "tags": "11000111100000111010100001100110101010001001010000001100100111111111110012121112111122121221121111122122122212211212212221221212222211112212121111111111111111", "positions_angstrom": [[5.385, 6.894, 10.84], [7.103, 0.882, 10.324], [5.775, 4.204, 5.378], [0.482, 7.724, 6.021], [7.397, 4.171, 7.387], [2.101, 3.28, 9.661], [5.277, 5.753, 9.606], [1.537, 5.416, 13.703], [0.438, 6.607, 14.043], [7.151, 4.893, 5.941], [1.87, 5.605, 8.256], [2.647, 4.184, 8.266], [4.549, 8.046, 6.279], [10.038, 4.964, 7.252], [7.096, 2.309, 9.489], [7.88, 6.993, 12.124], [6.731, 7.688, 11.283], [0.224, 9.252, 5.476], [7.642, 7.959, 9.881], [6.677, 8.81, 7.392], [6.898, 4.522, 13.175], [1.114, 0.074, 5.929], [10.056, 5.0, 5.621], [2.691, 8.866, 8.182], [0.391, 0.531, 7.297], [0.35, 5.695, 16.806], [0.842, 1.808, 15.257], [0.072, 7.45, 7.596], [1.223, 1.496, 5.148], [10.34, 6.048, 9.818], [2.211, 0.657, 9.58], [8.544, 4.627, 5.117], [2.572, 9.572, 9.664], [0.797, 4.043, 5.141], [4.196, 0.005, 13.078], [3.434, 2.932, 5.432], [6.598, 10.282, 9.243], [5.918, 7.465, 6.91], [4.088, 4.281, 7.531], [10.306, 6.548, 5.139], [0.669, 4.17, 13.096], [8.363, 1.619, 7.482], [0.286, 5.98, 8.277], [9.054, 2.954, 12.072], [2.669, 10.062, 5.982], [0.334, 8.252, 14.264], [9.507, 0.617, 8.105], [7.537, 9.067, 8.737], [5.611, 6.534, 8.202], [2.092, 7.518, 5.969], [8.942, 9.605, 8.209], [4.738, 3.371, 6.335], [1.017, 1.951, 11.566], [10.217, 1.506, 9.351], [7.131, 2.637, 7.872], [1.788, 3.089, 7.394], [10.488, 9.019, 12.924], [5.706, 2.26, 7.105], [6.842, 6.506, 5.973], [8.349, 3.58, 15.235], [5.745, 1.013, 11.27], [1.214, 1.899, 9.924], [6.984, 3.405, 14.324], [6.33, 4.657, 10.006], [10.464, 1.72, 13.911], [1.498, 8.707, 10.471], [0.592, 3.161, 16.119], [3.966, 9.572, 10.549], [4.969, 10.129, 11.696], [10.514, 2.764, 12.589], [1.808, 2.898, 5.757], [3.081, 8.616, 6.616], [6.541, 1.845, 14.086], [2.288, 9.187, 22.484], [9.11, 2.727, 18.045], [5.789, 9.185, 22.48], [6.012, 7.946, 18.074], [0.371, 6.971, 18.353], [9.304, 5.531, 18.831], [4.039, 2.788, 22.047], [4.103, 5.793, 16.848], [4.291, 1.469, 18.162], [1.436, 3.456, 18.467], [0.841, 8.793, 17.607], [4.042, 4.257, 20.656], [7.541, 4.256, 20.665], [5.557, 4.371, 17.115], [2.297, 6.744, 22.429], [9.567, 8.438, 15.299], [0.538, 4.26, 20.668], [7.538, 2.783, 22.051], [4.016, 2.934, 13.059], [5.821, 0.31, 18.879], [9.288, 6.743, 22.436], [4.236, 7.122, 18.334], [0.509, 1.807, 18.381], [2.349, 1.343, 14.96], [6.13, 9.024, 11.996], [2.317, 0.654, 18.488], [2.292, 3.936, 22.476], [7.543, 1.531, 20.465], [4.466, 1.596, 14.271], [4.047, 6.785, 20.47], [0.531, 1.534, 20.47], [0.403, 0.669, 16.444], [5.791, 5.374, 20.953], [0.536, 9.506, 20.671], [7.542, 6.784, 20.474], [5.608, 3.836, 15.217], [4.037, 9.505, 20.664], [9.287, 3.934, 22.484], [9.297, 4.298, 16.86], [2.249, 4.645, 16.998], [4.04, 8.036, 22.057], [2.367, 9.906, 16.539], [0.538, 8.039, 22.064], [9.289, 5.375, 20.96], [3.78, 3.284, 17.346], [5.79, 1.491, 22.416], [7.539, 8.036, 22.061], [4.038, 1.53, 20.465], [9.41, 0.279, 18.832], [7.541, 9.503, 20.666], [5.79, 6.741, 22.43], [9.469, 9.55, 16.935], [0.537, 2.787, 22.054], [6.151, 2.633, 17.905], [5.79, 10.619, 20.947], [0.541, 6.786, 20.479], [9.287, 9.186, 22.488], [2.287, 10.622, 20.953], [5.786, 3.933, 22.477], [7.473, 6.74, 18.4], [3.413, 8.589, 17.45], [4.188, 0.579, 16.428], [8.995, 8.0, 18.105], [2.287, 1.495, 22.421], [9.287, 10.623, 20.954], [7.565, 1.245, 18.274], [2.292, 5.376, 20.954], [1.685, 8.912, 14.936], [9.285, 1.492, 22.428], [7.883, 0.189, 16.678], [5.777, 5.478, 18.888], [8.384, 0.691, 13.196], [2.246, 6.049, 18.673], [8.166, 4.756, 11.166], [1.798, -0.117, 12.727], [4.56, 5.024, 13.378], [3.767, 5.175, 9.752], [7.489, 5.395, 16.867], [2.101, 6.44, 10.569], [2.381, 4.921, 14.995], [2.612, 5.956, 12.649], [4.606, 3.03, 10.707], [8.358, 6.338, 14.158], [9.753, 8.609, 10.931], [8.378, 0.221, 11.001]]}, "run_times": ["melt and quench of 2 cells with the learned potential PET-MAD, 64 runs (158 atoms): 2,185 to 5,118 s each on 4 vCPUs (AMD EPYC, Intel Xeon).", "r²SCAN relaxation, 128 runs (158 atoms): 114 to 1,376 s each on 16 vCPUs (AMD EPYC, Intel Xeon).", "HSE06 single point, 4 runs (158 atoms): 381 to 628 s each on 16 vCPUs (AMD EPYC)."]}